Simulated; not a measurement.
{"formula": "Ba(AsF6)F", "space_group": "P-1", "property": "large polarons", "method": {"name": "r²SCAN, by Fröhlich's model and Feynman's solution of it, from the band masses, the Born charges and the vibrations at Γ", "program": "dft", "known_error": "In our tests on six simple semiconductors and halides, the electrons' coupling lay within 20% of the value that follows from measurements in five (listed by Devreese, arXiv:cond-mat/0004497) and was half of it in CuCl (whose measured phonon we took from memory), and holes, edges of d or f bands and compounds of Pb, Bi or Po weren't tested."}, "notes": ["Spin–orbit coupling is left out. Where an edge is made of the levels of As, other than s levels, it can change that carrier's mass severalfold, and the other values change with the mass.", "Masses are in electron masses, at the polar phonons' energy from each band edge, and α is the Fröhlich coupling. The model leaves out short-range forces, which can trap a carrier whatever its α.", "The remaining notes are on the crystal's structure and ground state.", "The gap of a halide in r²SCAN is typically 25 to 35% too narrow, by our tests."], "caution": "Some of these results are doubtful; see the notes after them.", "structure": {"cell": {"a": 4.75, "b": 7.469, "c": 7.633, "alpha": 106.83, "beta": 102.17, "gamma": 90.23}, "sites": [["Ba", "2i", 0.1691, 0.3368, 0.2783], ["As", "2i", 0.3543, 0.1872, 0.7902], ["F", "2i", 0.0882, 0.0642, 0.846], ["F", "2i", 0.1305, 0.1816, 0.5783], ["F", "2i", 0.212, 0.3956, 0.9007], ["F", "2i", 0.2851, 0.5809, 0.5994], ["F", "2i", 0.3776, 0.6884, 0.2565], ["F", "2i", 0.4258, 0.7995, 0.9905], ["F", "2i", 0.4899, 0.977, 0.6895]], "relaxed_in": "r²SCAN", "starting_structure": "a guess, made by putting other elements into another crystal's structure, and relaxing or resizing it with learned potentials"}, "values": {"electron_frohlich_coupling": 7.1, "electron_polaron_binding_meV": null, "electron_polaron_mass_m_e": null, "hole_frohlich_coupling": 21.0, "hole_polaron_binding_meV": null, "hole_polaron_mass_m_e": null, "mean_longitudinal_polar_phonon_meV": 31}, "ground_state": {"method": "r²SCAN", "program": "dft", "energy_above_hull_meV_per_atom": 0, "magnetic_order": "none"}, "notes_on_the_results": {"notes": ["ε∞ is 2.20 and ε₀ is 7.29, and 1/ε∞ − 1/ε₀, as a mean over directions, is 0.318. The longitudinal polar modes that screen most lie between 10 and 91 meV. One mean stands for them only roughly.", "Electrons, at Γ: the conductivity mass is 0.96, and α uses ⟨√m⟩² = 0.97. Summed over the polar modes, α is 7.10, and with a mean phonon of 31 meV the length √(ħ/2mω) is 11.2 Å. The polaron is bound by 257 meV, and its mass is 16. The polaron's binding and mass count as no value, since so strongly coupled a carrier may well trap itself and hop, which a large polaron's model doesn't describe.", "Holes, at Γ: the conductivity mass is 3.1, and α uses ⟨√m⟩² = 8.6. Summed over the polar modes, α is 20.98, and with a mean phonon of 31 meV the length √(ħ/2mω) is 3.8 Å. The polaron is bound by 1550 meV, and its mass is 150000. With the band's anisotropy, the coupling is taken to add to the polaron's mass as α = 39.79 would in a round band. By direction and band, the masses run from about 1.1 to 250 or more, so one mass stands for them only roughly. The polaron's binding and mass count as no value, since so strongly coupled a carrier may well trap itself and hop, which a large polaron's model doesn't describe."]}, "run_times": {"this_property": ["r²SCAN DFPT Γ-point phonons, permittivity and Born charges with their ground state (18 atoms, 45 k-points, further k-points of its own for the field's response): 59 s on 16 vCPUs (AMD EPYC).", "r²SCAN single point with band energies, 3 runs (18 atoms, 45 k-points): from 7 s (bands at 30 k-points) to 14 s (bands at 189 k-points) on 16 vCPUs (AMD EPYC), summing to 30 s.", "Together these used 24 vCPU-minutes."]}}